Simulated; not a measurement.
{"formula": "HfTi2Ni4As4", "space_group": "Pm", "property": "Seebeck coefficient against doping and temperature", "of": {"carriers": "holes"}, "method": {"name": "Boltzmann equation at a constant relaxation time, on HSE06's bands with spin–orbit coupling, as our own script fitted them to its levels and r²SCAN's", "program": "The DFT code and BoltzTraP2 26.3.1", "known_error": "In our tests on five undoped semimetals at 300 K, it had the wrong sign in two, and missed the measured coefficients by 8 to 79 μV/K, while it gave another, Fe₂VAl, a false gap of about 1 eV. In later tests with the DFT code on ScAs and WSi₂, whose bands overlap by over 1 eV, it had the right signs, and missed their small coefficients by up to 7 μV/K. Our only test on a doped crystal whose bands overlap by over 0.1 eV in r²SCAN was Cu₃SbSe₄, which is really a semiconductor, and there it missed measured coefficients by up to 370 μV/K."}, "notes": ["BoltzTraP2 interpolated the bands from 649 k-points that symmetry leaves distinct, and misses further points near the edges by about 4 meV.", "Each mass is that of one parabolic band with as many holes and the same conductivity or Seebeck coefficient. Those are of the holes alone, and count the undoped crystal's own among them.", "The values without an axis are for grains of all orientations side by side. In so low a symmetry the axes are the conductivity's principal ones, which are found anew at each doping and temperature.", "While one sign of carrier conducts, the coefficient depends on how the relaxation time changes with energy, and not on its length. The second set of values has scattering in proportion to the density of states, which in doped crystals missed measurements by more, nearly always falling short, and sometimes had the wrong sign. Among undoped semimetals it had the measured sign in CoSi, NbP, NbAs, TaAs and ScAs, but on r²SCAN's bands not in Fe₂VAl.", "Doping only moves the Fermi level in the static crystal's bands, which is crude at 10²¹ per cm³. Phonon drag and polarons are left out, and whether the crystal can be so doped or so heated isn't calculated."], "caution": "Some of these results are doubtful; see the notes after them.", "structure": {"cell": {"a": 6.206, "b": 3.721, "c": 7.096, "beta": 90.11}, "sites": [["Hf", "1a", 0, 0, 0], ["Ti", "1b", 0.0615, 0.5, 0.3761], ["Ti", "1b", 0.5503, 0.5, 0.5032], ["Ni", "1a", 0.3824, 0, 0.2493], ["Ni", "1a", 0.8954, 0, 0.629], ["Ni", "1b", 0.1505, 0.5, 0.7457], ["Ni", "1b", 0.6753, 0.5, 0.1292], ["As", "1a", 0.2786, 0, 0.5778], ["As", "1a", 0.7663, 0, 0.3195], ["As", "1b", 0.3021, 0.5, 0.0613], ["As", "1b", 0.7547, 0.5, 0.8048]], "relaxed_in": "r²SCAN", "starting_structure": "a calculated one from the Open Quantum Materials Database"}, "values": {"net_doping_per_cm3": [1e+18, 1e+19, 1e+20, 1e+21], "seebeck_coefficient_microvolt_per_K": {"300 K": [-3, -2, 3, 25], "600 K": [-1, -1, 5, 35], "900 K": [2, 2, 7, 33]}, "seebeck_coefficient_with_scattering_by_density_of_states_microvolt_per_K": {"300 K": [13, 13, 13, 11], "600 K": [24, 24, 25, 18], "900 K": [33, 33, 33, 21]}, "seebeck_coefficient_by_axis_microvolt_per_K": {"best conducting": {"300 K": [16, 16, 20, 32], "600 K": [32, 32, 37, 49], "900 K": [43, 44, 47, 53]}, "second": {"300 K": [-25, -25, -22, 3], "600 K": [-42, -41, -38, -7], "900 K": [-54, -54, -51, -18]}, "third": {"300 K": [-16, -15, -8, 22], "600 K": [-31, -30, -22, 26], "900 K": [-37, -36, -31, 11]}}, "conductivity_over_relaxation_time_1e18_per_ohm_m_s": {"300 K": [22, 22, 22, 33], "600 K": [24, 24, 25, 33], "900 K": [28, 28, 28, 33]}, "conductivity_over_relaxation_time_by_axis_1e18_per_ohm_m_s": {"best conducting": {"300 K": [33, 33, 35, 66], "600 K": [38, 38, 40, 66], "900 K": [45, 45, 46, 66]}, "second": {"300 K": [21, 21, 20, 19], "600 K": [22, 22, 22, 18], "900 K": [24, 24, 23, 19]}, "third": {"300 K": [11, 11, 10, 14], "600 K": [13, 13, 12, 14], "900 K": [15, 15, 14, 15]}}, "undoped_seebeck_coefficient_microvolt_per_K": {"300 K": -3, "600 K": -1, "900 K": 2}, "undoped_seebeck_coefficient_with_scattering_by_density_of_states_microvolt_per_K": {"300 K": 13, "600 K": 24, "900 K": 33}, "undoped_seebeck_coefficient_by_axis_microvolt_per_K": {"best conducting": {"300 K": 16, "600 K": 32, "900 K": 43}, "second": {"300 K": -25, "600 K": -42, "900 K": -54}, "third": {"300 K": -16, "600 K": -31, "900 K": -37}}, "undoped_conductivity_over_relaxation_time_1e18_per_ohm_m_s": {"300 K": 22, "600 K": 24, "900 K": 28}, "undoped_conductivity_over_relaxation_time_by_axis_1e18_per_ohm_m_s": {"best conducting": {"300 K": 33, "600 K": 38, "900 K": 45}, "second": {"300 K": 21, "600 K": 22, "900 K": 24}, "third": {"300 K": 11, "600 K": 13, "900 K": 15}}, "undoped_carriers_of_each_sign_per_cm3": {"300 K": 2.5e+20, "600 K": 3.3e+20, "900 K": 4.8e+20}, "fermi_level_below_the_valence_band_top_eV": {"300 K": [0.2, 0.2, 0.22, 0.37], "600 K": [0.21, 0.21, 0.23, 0.37], "900 K": [0.23, 0.23, 0.24, 0.37]}, "conductivity_mass_in_electron_masses": {"300 K": [0.63, 0.63, 0.65, 0.87], "600 K": [0.71, 0.71, 0.73, 0.94], "900 K": [0.84, 0.84, 0.85, 1.0]}, "seebeck_mass_in_electron_masses": {"300 K": [0.78, 0.78, 0.83, 0.98], "600 K": [0.88, 0.88, 0.9, 0.89], "900 K": [0.88, 0.88, 0.89, 0.81]}, "highest_power_factor_over_relaxation_time_1e10_W_per_m_K2_s": {"300 K": 2.1, "600 K": 4.1, "900 K": 3.7}, "doping_at_that_power_factor_per_cm3": {"300 K": 1e+21, "600 K": 1e+21, "900 K": 1e+21}, "seebeck_coefficient_at_that_power_factor_microvolt_per_K": {"300 K": 25, "600 K": 35, "900 K": 33}, "overlap_of_these_bands_eV": 0.36}, "ground_state": {"method": "r²SCAN", "program": "dft", "energy_above_hull_meV_per_atom": 0, "magnetic_order": "none"}, "notes_on_the_results": {"notes": ["The bands are r²SCAN's, corrected by a fit to HSE06's own levels at 57 k-points. Near the edges the fit misses a point that is left out of it by about 20 meV, on average.", "The bands have an overlap of 0.36 eV, against an overlap of 0.26 eV in r²SCAN with spin–orbit coupling. A narrow gap or an overlap can change much with the method, and these results with it.", "Within 0.3 eV of their top, the valence bands have maxima at the zone-boundary point k = (0.5, 0, 0) (one valley). Here k is in the reciprocal axes of the conventional cell. Valleys with a barrier of under 15 meV between them count as one.", "If the real crystal has a gap, even HSE06 may leave it too narrow or closed, since the structure was relaxed without one, which can move the bonds that set it.", "The undoped crystal's own electrons and holes change the coefficient by 10 μV/K or more up to 10²⁰ per cm³ at 300 K, up to 10²¹ at 600 K and up to 10²¹ at 900 K, and the second set's often at heavier doping and lower temperature too. Those values, of which some even have their sign reversed, hang on the overlap, and on giving electrons and holes the same relaxation time.", "The undoped values hang on the overlap, and the coefficient above all on the assumption that electrons and holes have the same relaxation time. At 300 and 600 K the two sets disagree even in its sign, so the bands alone don't settle it.", "The highest power factor is sought among the dopings of 10¹⁷ to 10²¹ per cm³ that give the coefficient the carriers' own sign, and leave the Fermi level within 0.5 eV of the overlap. At 600 and 900 K it is still rising at one of those limits. At 300, 600 and 900 K its coefficient is under 100 μV/K in size, so the carriers' own conduction of heat would leave a poor thermoelectric."]}, "run_times": {"this_property": ["r²SCAN+SOC single point with band energies, 14 runs (11 atoms, 320 k-points): from 39 s (bands at 15 k-points) to 3.5 min (bands at 64 k-points) on 16 vCPUs, summing to 20 min.", "Gaussian-process model of a hybrid's correction to the bands, 4 runs: 5 to 8 s each on 4 vCPUs (Intel Xeon), summing to 25 s.", "HSE06+SOC single point with band energies, 7 runs (11 atoms, 45 k-points, bands at 6 k-points, light settings): 85 s to 2.2 min each on 32 vCPUs, summing to 12 min.", "BoltzTraP2, band interpolation and Boltzmann transport (11 atoms, 20 bands, 649 irreducible k-points): 36 s on 4 vCPUs (Intel Xeon).", "BoltzTraP2, band interpolation and search for valleys (11 atoms, 20 bands, 649 irreducible k-points): 25 s on 4 vCPUs (Intel Xeon).", "Together these used 12 vCPU-hours."]}}